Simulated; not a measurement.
{"material": "amorphous SiO₂/largely crystalline HfO₂ with an oxide layer of 75% Sn and 25% Tc", "family": "dipole layers between amorphous silica and largely crystalline hafnia", "design": {"dopant": "Tc", "codopant": "Sn", "share": 75}, "added_cations_1e14_per_cm2": {"Sn": 5.44, "Tc": 1.81}, "method": "Learned potentials made this structure. NEP89 quenched the two films, and PET-MAD relaxed them, and then, with every mass set to 25 u, melted the middle of the stack at 5000 K, held it at 3200 K for 4.5 ps, cooled it to 1400 K in 9 ps and then to 100 K, and relaxed it. r²SCAN at 500 eV (PAW, Γ point, dipole correction) then relaxed it for up to 12 steps, towards 0.12 eV/Å. Atoms tagged 0 stayed where the potentials put them, and those tagged 2 moved as one body. The undoped stacks' and crystalline oxides' values were calculated beforehand in the DFT code, with the same PAW files. A threshold shift is the vacuum step of a blank, which is the same stack with a layer of HfO₂, less this stack's. In trials with Tc alone, no chain of bonds joined the silica to the hafnia in 8 of 11 cells. The shift of such a cell is that of two separate faces with the oxide between them, and not of a bonded gate stack.", "check_against_measurements": "This method missed its check: for six elements, differences between mean shifts were 0.32 V off, where 0.25 was allowed and predicting no change gives 0.44. That supports a large change's direction, and not its size. The other quantities are unchecked. No measured shift was compared for Sn. No measured shift was compared for Tc.", "limits": "There is no silicon channel, gate metal or fixed charge, and the layer was put at the interface by hand. The potentials have no explicit long-range electrostatics. PET-MAD's energies favour large dipoles more than r²SCAN's do, so it probably exaggerates differences between layers. The slab's free faces can set its gap. The melt's height is fixed by an assumed volume for each oxide, which the added thickness mostly repeats.", "note": "This is one small glass. Its step scatters from glass to glass by 0.6 to 1.2 V, depending on the layer, so only the mean of many is a prediction. A state's shares are as the DFT code divides it among the atoms, and another division would give other shares.", "zero_of_the_shifts": "The blank only adds HfO₂ to HfO₂, which should shift nothing, yet its vacuum step lies 0.26 ± 0.05 V from that of the stack with no layer, for an unknown cause. So the zero of these shifts is unsure by about that much, and those from the blank were mostly more negative than the measured ones.", "threshold_shift_of_all_cells_V": {"mean": 0.016, "standard_error": 0.079, "cells": 110, "mean_from_the_stack_with_no_layer": 0.303}, "r2SCAN": {"vacuum_step_hafnia_less_silica_eV": -1.234, "slab_gap_eV": 1.8, "highest_filled_state_shares": {"Si": 0.02, "O": 0.96, "Hf": 0.0, "Sn": 0.02, "Tc": 0.0}, "lowest_empty_state_shares": {"Si": 0.0, "O": 0.49, "Hf": 0.02, "Sn": 0.02, "Tc": 0.48}, "threshold_shift_V": -0.699, "largest_force_left_eV_per_angstrom": 0.109, "dopants": {"Sn": {"effective_coordination_number": 4.36, "oxygen_bond_angstrom": 1.989, "share_of_its_oxygens_on_Si": 0.55, "share_of_its_oxygens_on_Hf": 0.18}, "Tc": {"effective_coordination_number": 3.96, "oxygen_bond_angstrom": 1.751, "share_of_its_oxygens_on_Si": 0.0, "share_of_its_oxygens_on_Hf": 0.56}}, "Si_O_Si_bridges": 42, "oxygens_on_one_Si": 12, "O_O_bonds": 0}, "structure_from_the_learned_potentials": {"cell_angstrom": [10.5, 10.5, 30.0], "elements": "Si O O O O Si Si O O O Si O Si O O Si Si O Si Si O O O O O O O Si O O Si O O O O O O O Si O Si Si O O Si O Si O O O O Si O O O O Si O O O Si O O Si O O Si O O Si Si Si O Hf Hf O O O O O O O O Hf O Hf O O O O O Hf O Hf O Hf O O O O O Hf Hf O O Hf Hf O O O O O Hf Hf O O O O Hf Hf O O O O Hf Hf O O O O Hf Hf O O Hf Hf O Hf Hf O O O Hf O Sn O O O Sn O O O Tc O O O O Tc Sn O Sn Sn O O O Sn O O O O O", "tags": "000001011011011100101010101100101100001101100101011011011110000110100100221222121111112221212121122121112212111222111122122112111222222112212211111111111111111111111111111", "positions_angstrom": [[2.89, 8.423, 5.732], [7.888, 6.806, 6.08], [8.286, 2.009, 7.058], [9.665, 8.575, 5.584], [4.387, 8.602, 5.156], [8.791, 10.233, 11.81], [6.776, 9.222, 8.613], [4.172, 3.422, 9.647], [3.421, 7.433, 14.579], [8.072, 8.752, 7.749], [0.466, 0.177, 13.924], [2.438, 5.208, 10.312], [1.938, 3.24, 6.799], [6.626, 10.374, 9.719], [8.569, 8.734, 11.159], [9.176, 5.268, 9.828], [1.843, 8.073, 8.273], [3.144, 2.26, 6.319], [7.397, 7.552, 10.904], [1.388, 6.0, 6.274], [6.377, 2.194, 10.398], [4.971, 0.527, 5.566], [0.144, 1.07, 15.223], [1.742, 9.541, 5.374], [8.023, 4.51, 13.572], [8.966, 5.626, 8.268], [0.022, 5.976, 10.373], [6.402, 4.299, 13.643], [0.643, 9.047, 7.732], [0.4, 2.81, 6.494], [10.044, 2.123, 9.947], [2.182, 4.626, 6.036], [1.572, 2.217, 17.183], [5.506, 8.032, 17.319], [7.006, 9.18, 5.321], [5.868, 2.868, 6.011], [1.496, 6.551, 7.805], [10.315, 5.756, 5.976], [0.072, 2.233, 16.394], [6.596, 7.881, 9.535], [8.16, 8.385, 6.155], [6.237, 0.734, 11.061], [7.338, 0.341, 12.175], [10.125, 0.452, 6.104], [8.85, 5.644, 6.645], [9.284, 3.587, 9.917], [0.329, 9.528, 6.194], [1.931, 7.876, 9.865], [4.987, 1.571, 8.07], [9.471, 0.946, 10.904], [1.78, 6.888, 12.194], [9.874, 1.693, 7.076], [1.064, 2.558, 10.534], [4.831, 0.787, 11.873], [2.157, 7.042, 5.296], [2.894, 3.075, 11.779], [1.39, 2.594, 12.218], [0.438, 3.734, 12.789], [9.646, 10.095, 13.168], [5.635, 9.435, 7.486], [4.702, 1.822, 6.478], [6.578, 3.609, 8.372], [3.113, 8.473, 7.349], [1.523, 6.485, 10.675], [0.012, 3.693, 15.688], [1.97, 3.516, 8.384], [2.603, 3.66, 9.919], [10.328, 1.296, 8.56], [8.047, 4.34, 6.18], [5.504, 2.701, 9.15], [7.188, 3.207, 6.902], [5.518, 9.542, 5.873], [3.514, 2.11, 23.016], [0.013, 0.639, 24.409], [1.597, 7.644, 19.118], [7.009, 2.109, 23.021], [5.258, 4.597, 24.786], [5.264, 7.038, 24.837], [5.277, 8.742, 21.203], [5.265, 9.846, 24.782], [3.46, 3.543, 19.221], [4.294, 5.888, 18.54], [8.857, 0.763, 20.919], [3.492, 10.059, 20.702], [5.233, 0.71, 20.979], [0.069, 4.967, 20.61], [0.01, 4.637, 22.829], [0.008, 7.361, 23.024], [0.018, 9.888, 22.825], [7.041, 8.923, 19.307], [1.766, 9.843, 24.78], [5.422, 7.604, 19.524], [3.51, 4.638, 22.83], [3.553, 4.849, 20.747], [0.011, 2.112, 23.023], [6.997, 4.918, 20.686], [1.734, 8.722, 21.081], [3.511, 7.358, 23.026], [8.759, 4.597, 24.784], [3.476, 0.992, 19.179], [7.015, 7.356, 23.018], [1.784, 2.204, 19.541], [8.778, 7.519, 19.543], [8.806, 6.022, 20.984], [1.765, 1.785, 24.832], [3.514, 0.639, 24.407], [5.176, 2.151, 19.53], [8.757, 7.041, 24.844], [1.968, 6.039, 20.428], [5.621, 4.027, 12.227], [8.56, 3.505, 20.896], [3.517, 9.883, 22.825], [7.012, 5.891, 24.413], [8.76, 3.227, 23.311], [5.275, 3.454, 21.198], [8.29, 7.723, 17.33], [5.191, 6.062, 20.925], [7.076, 6.38, 19.245], [7.01, 0.641, 24.412], [8.761, 8.477, 23.309], [5.331, 9.002, 15.083], [1.759, 4.593, 24.785], [8.765, 9.85, 24.777], [8.811, 8.741, 21.193], [8.984, 2.118, 19.317], [1.76, 8.474, 23.308], [3.325, 0.017, 16.544], [9.275, 2.073, 17.311], [7.468, 7.802, 14.836], [5.259, 1.79, 24.839], [5.26, 3.229, 23.311], [5.264, 8.475, 23.31], [1.755, 7.036, 24.838], [7.012, 9.887, 22.828], [0.006, 5.889, 24.414], [7.065, 10.291, 20.753], [1.798, 3.542, 21.2], [1.762, 3.227, 23.309], [3.508, 5.889, 24.416], [10.461, 8.84, 19.142], [8.759, 1.79, 24.838], [7.012, 4.634, 22.83], [0.082, 10.121, 20.732], [6.181, 3.942, 18.943], [3.687, 8.65, 16.333], [5.694, 5.625, 14.275], [3.15, 2.178, 14.335], [6.163, 5.25, 16.673], [4.563, 2.471, 12.966], [2.168, 7.7, 17.158], [3.655, 4.269, 16.412], [7.04, 1.345, 19.277], [4.939, 4.548, 17.544], [7.452, 10.128, 16.42], [0.104, 3.52, 19.279], [4.978, 2.509, 17.376], [6.301, 7.644, 12.089], [7.08, 8.511, 16.379], [3.387, 1.94, 16.267], [1.818, 0.782, 21.052], [9.852, 4.633, 14.16], [1.519, 7.46, 14.013], [0.167, 0.985, 19.218], [10.426, 6.346, 19.064], [10.42, 6.472, 14.478], [5.486, 7.477, 13.834], [5.926, 2.943, 14.442], [1.362, 9.387, 14.319], [8.041, 6.046, 10.723], [3.568, 8.557, 19.255], [1.194, 1.116, 12.79]]}, "structure_after_r2SCAN": {"cell_angstrom": [10.5, 10.5, 30.0], "elements": "Si O O O O Si Si O O O Si O Si O O Si Si O Si Si O O O O O O O Si O O Si O O O O O O O Si O Si Si O O Si O Si O O O O Si O O O O Si O O O Si O O Si O O Si O O Si Si Si O Hf Hf O O O O O O O O Hf O Hf O O O O O Hf O Hf O Hf O O O O O Hf Hf O O Hf Hf O O O O O Hf Hf O O O O Hf Hf O O O O Hf Hf O O O O Hf Hf O O Hf Hf O Hf Hf O O O Hf O Sn O O O Sn O O O Tc O O O O Tc Sn O Sn Sn O O O Sn O O O O O", "tags": "000001011011011100101010101100101100001101100101011011011110000110100100221222121111112221212121122121112212111222111122122112111222222112212211111111111111111111111111111", "positions_angstrom": [[2.89, 8.423, 5.732], [7.888, 6.806, 6.08], [8.286, 2.009, 7.058], [9.665, 8.575, 5.584], [4.387, 8.602, 5.156], [8.854, 10.226, 11.793], [6.776, 9.222, 8.613], [4.197, 3.448, 9.62], [3.659, 7.383, 14.491], [8.072, 8.752, 7.749], [0.617, 0.077, 13.83], [2.472, 5.202, 10.324], [1.938, 3.24, 6.799], [6.681, 10.376, 9.705], [8.608, 8.739, 11.116], [9.213, 5.266, 9.82], [1.843, 8.073, 8.273], [3.144, 2.26, 6.319], [7.449, 7.549, 10.87], [1.388, 6.0, 6.274], [6.383, 2.176, 10.39], [4.971, 0.527, 5.566], [0.375, 1.0, 15.118], [1.742, 9.541, 5.374], [8.215, 4.351, 13.665], [8.966, 5.626, 8.268], [0.058, 5.965, 10.364], [6.586, 4.162, 13.664], [0.643, 9.047, 7.732], [0.4, 2.81, 6.494], [10.084, 2.13, 9.948], [2.182, 4.626, 6.036], [1.896, 1.978, 17.113], [5.919, 7.697, 17.235], [7.006, 9.18, 5.321], [5.868, 2.868, 6.011], [1.496, 6.551, 7.805], [10.315, 5.756, 5.976], [0.39, 2.074, 16.356], [6.602, 7.878, 9.529], [8.16, 8.385, 6.155], [6.29, 0.708, 11.05], [7.4, 0.333, 12.16], [10.125, 0.452, 6.104], [8.85, 5.644, 6.645], [9.325, 3.59, 9.913], [0.329, 9.528, 6.194], [1.949, 7.865, 9.864], [4.987, 1.571, 8.07], [9.517, 0.963, 10.911], [1.787, 6.859, 12.213], [9.874, 1.693, 7.076], [1.113, 2.552, 10.52], [4.885, 0.728, 11.851], [2.157, 7.042, 5.296], [2.981, 3.031, 11.734], [1.499, 2.502, 12.19], [0.548, 3.604, 12.829], [9.736, 10.069, 13.128], [5.635, 9.435, 7.486], [4.702, 1.822, 6.478], [6.578, 3.609, 8.372], [3.113, 8.473, 7.349], [1.554, 6.478, 10.686], [0.333, 3.59, 15.758], [1.97, 3.516, 8.384], [2.628, 3.659, 9.911], [10.328, 1.296, 8.56], [8.047, 4.34, 6.18], [5.513, 2.696, 9.145], [7.188, 3.207, 6.902], [5.518, 9.542, 5.873], [3.922, 1.773, 22.902], [0.422, 0.303, 24.296], [1.983, 7.323, 19.01], [7.418, 1.772, 22.907], [5.667, 4.26, 24.672], [5.673, 6.701, 24.723], [5.665, 8.41, 21.078], [5.674, 9.51, 24.668], [3.871, 3.221, 19.099], [4.708, 5.576, 18.447], [9.252, 0.426, 20.834], [3.895, 9.736, 20.584], [5.624, 0.379, 20.872], [0.513, 4.66, 20.519], [0.419, 4.301, 22.715], [0.416, 7.024, 22.91], [0.427, 9.552, 22.711], [7.449, 8.592, 19.189], [2.174, 9.507, 24.666], [5.837, 7.266, 19.416], [3.919, 4.301, 22.717], [3.974, 4.514, 20.642], [0.42, 1.775, 22.909], [7.414, 4.595, 20.601], [2.157, 8.384, 20.93], [3.92, 7.022, 22.913], [9.168, 4.26, 24.671], [3.865, 0.66, 19.063], [7.424, 7.02, 22.904], [2.173, 1.88, 19.435], [9.186, 7.181, 19.43], [9.227, 5.684, 20.873], [2.174, 1.448, 24.719], [3.923, 0.302, 24.294], [5.573, 1.807, 19.412], [9.166, 6.705, 24.73], [2.398, 5.717, 20.307], [5.797, 3.974, 12.231], [8.931, 3.159, 20.818], [3.926, 9.547, 22.712], [7.42, 5.554, 24.299], [9.168, 2.89, 23.198], [5.678, 3.12, 21.076], [8.704, 7.376, 17.212], [5.608, 5.731, 20.823], [7.488, 6.048, 19.148], [7.419, 0.305, 24.298], [9.17, 8.14, 23.195], [5.687, 8.793, 15.102], [2.168, 4.257, 24.671], [9.174, 9.513, 24.663], [9.219, 8.405, 21.074], [9.363, 1.803, 19.257], [2.169, 8.138, 23.195], [3.614, -0.176, 16.309], [9.596, 1.859, 17.263], [7.773, 7.525, 14.721], [5.668, 1.453, 24.725], [5.669, 2.892, 23.197], [5.673, 8.138, 23.196], [2.164, 6.699, 24.725], [7.42, 9.55, 22.714], [0.415, 5.553, 24.301], [7.46, 9.952, 20.646], [2.22, 3.224, 21.084], [2.171, 2.89, 23.195], [3.917, 5.552, 24.302], [10.861, 8.52, 19.023], [9.168, 1.453, 24.724], [7.421, 4.298, 22.716], [0.474, 9.796, 20.621], [6.587, 3.602, 18.822], [4.071, 8.469, 16.384], [5.877, 5.492, 14.299], [3.296, 2.087, 14.268], [6.576, 4.899, 16.576], [4.674, 2.436, 12.898], [2.501, 7.459, 17.016], [4.038, 3.96, 16.346], [7.432, 1.0, 19.179], [5.358, 4.216, 17.473], [7.864, 9.802, 16.338], [0.492, 3.208, 19.216], [5.36, 2.182, 17.264], [6.352, 7.648, 12.054], [7.486, 8.185, 16.295], [3.707, 1.762, 16.16], [2.216, 0.452, 20.942], [10.05, 4.493, 14.264], [1.719, 7.36, 14.075], [0.549, 0.672, 19.12], [10.847, 6.025, 18.96], [10.676, 6.309, 14.6], [5.644, 7.321, 13.803], [6.07, 2.786, 14.388], [1.468, 9.273, 14.222], [8.077, 6.04, 10.714], [3.994, 8.282, 19.051], [1.351, 0.99, 12.678]]}, "run_times": ["melt and quench of 2 cells with the learned potential PET-MAD, 64 runs (171 atoms): 4,347 to 7,940 s each on 4 vCPUs (AMD EPYC).", "r²SCAN relaxation, 126 runs (171 atoms): 133 to 1,594 s each on 16 vCPUs (AMD EPYC, Intel Xeon).", "HSE06 single point, 4 runs (171 atoms): 742 to 1,314 s each on 16 vCPUs (AMD EPYC)."]}